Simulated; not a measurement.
{"material": "amorphous Zr₆₇Y₃₃ oxide", "family": "amorphous high-κ oxides", "design": {"base": "Zr", "second": "Y", "second_percent": 33, "third": null, "third_percent": 0, "fourth": null, "fourth_percent": 0, "nitrogen": 0}, "nominal_atomic_percent": {"O": 64.73, "Y": 11.64, "Zr": 23.63}, "method": "One cell of this glass, which learned potentials quenched from the melt and DFT then relaxed. One cell's values scatter about the glass's. Springs kept the hot anions from pairing. So fast a quench leaves more disorder than a real glass has, and the composition may really crystallise or unmix. VASP then calculated the cells in r²SCAN+rVV10 at one k-point, without spin. A cell counts as relaxed if no force is over 0.15 eV/Å. A learned potential proposes how the ions follow a strain or a field, and directions in which it slides are pinned. That can leave one cell's modulus a fifth too high. The moduli are Voigt's averages, an upper bound. Neighbours are counted within 1.32 times the cation's usual distance to its three nearest anions, and their means are over the cations. The mean bond length averages each kind of bond's median. The formation energy is from the elements' crystals and molecules, whose runs had their own cutoff and k-meshes, with no correction. The electrons' responses are plain r²SCAN's. The spectrum is of independent electrons on a finer mesh, with the empty bands raised by HSE06's shift. Tauc's line is fitted where α is 30,000 to 200,000 per cm, and no gap is given where it ends well below the cells' lowest transitions. The index is at 633 nm, from ε∞ in a finite field, with that spectrum's dispersion.", "check_against_measurements": {"summary": "Against measurements on dense films and bulk glasses of oxides and oxynitrides, this method's mean error, and its root-mean-square error in a change, were: density 1% low and 5% (45 cases); Young's modulus 18% low and 21% (29 cases); index 1% high and 3% (34 cases); dielectric constant κ 3% low and 37% (76 cases); Tauc gap 13% low and 23% (31 cases, and 1 with no value). Over amorphous materials of all sorts, they were 1% high and 2% for 50 bond lengths, and 1% high and 13% for 53 coordination numbers. No formation energy or thermal conductivity was compared.", "properties": {"density": {"bar": "met", "least_change_taken_as_resolved": "12%"}, "Young's modulus": {"bar": "missed, with an error in a change of 21% (23% among films), against a bar of 11% and 64% for predicting no change", "least_change_taken_as_resolved": "26%"}, "refractive index": {"bar": "missed, with an error in a change of 4.1% among films, against a bar of 3.5% and 19% for predicting no change", "least_change_taken_as_resolved": "7%"}, "dielectric constant κ": {"bar": "missed, with an error in a change of 37% (45% among films), against a bar of 15% and 90% for predicting no change", "least_change_taken_as_resolved": "57%"}, "Tauc gap": {"bar": "missed, with an error in a change of 23%, against a bar of 9% and 39% for predicting no change", "least_change_taken_as_resolved": "26%"}, "mean bond length": {"bar": "missed, with an error in a change of 2.7% among films, against a bar of 2% and 22% for predicting no change", "least_change_taken_as_resolved": "4%"}, "mean coordination number": {"bar": "missed, with an error in a change of 13% (15% among films), against a bar of 10% and 69% for predicting no change", "least_change_taken_as_resolved": "17%"}}}, "known_limit": "In the comparison with measurements, five of nine films with much La or Zr had a calculated κ of 1.6 to 1.8 times the measured one, though two of LaLuO₃ had a third too little. So a rise in κ that comes from adding either may not be real.", "atoms_in_the_cell": {"O": 66, "Y": 12, "Zr": 24}, "density_g_per_cm3": 5.424, "youngs_modulus_gpa": 144.025, "mean_coordination": 6.639, "mean_bond_length_angstrom": 2.197, "formation_energy_ev_per_atom": -3.747, "bulk_modulus_gpa": 129.355, "shear_modulus_gpa": 54.786, "failures": [], "structure_from_the_learned_potential": {"cubic_cell_side_angstrom": 10.979, "positions_angstrom": {"O": [[9.728, 6.596, 6.413], [4.367, 1.793, 5.97], [3.622, 5.43, 10.518], [1.278, 6.425, 9.836], [1.059, 3.931, 2.236], [2.433, 4.553, 8.173], [8.908, 5.818, 4.001], [5.844, 3.066, 10.473], [3.93, 4.601, 5.576], [1.256, 3.907, 5.757], [9.925, 0.659, 5.05], [2.771, 6.155, 1.942], [9.983, 3.781, 7.304], [9.197, 10.787, 2.154], [1.884, 7.052, 7.192], [7.98, 8.093, 3.499], [9.299, 8.348, 0.217], [6.502, 4.496, 4.579], [8.558, 2.272, 9.51], [0.923, 9.32, 5.937], [6.207, 10.274, 6.582], [10.3, 1.328, 0.242], [1.438, 3.563, 10.451], [8.133, 5.686, 1.694], [10.494, 5.419, 0.611], [4.61, 8.938, 4.96], [9.808, 6.633, 9.132], [0.717, 1.081, 2.898], [8.538, 9.221, 5.918], [7.358, 7.405, 8.933], [2.06, 0.288, 0.907], [1.406, 1.237, 6.117], [4.436, 7.072, 7.292], [7.45, 1.613, 5.099], [3.188, 1.889, 8.377], [9.826, 3.356, 4.385], [5.498, 7.604, 2.881], [5.352, 9.925, 1.062], [2.517, 9.775, 3.833], [3.23, 10.139, 7.128], [6.669, 7.594, 0.447], [7.948, 4.596, 10.263], [9.015, 3.287, 1.658], [3.43, 8.543, 1.715], [6.647, 2.261, 2.185], [4.776, 10.868, 9.532], [4.918, 3.961, 8.085], [7.462, 10.861, 10.866], [0.08, 9.279, 3.27], [6.702, 1.525, 7.786], [10.548, 8.831, 8.136], [10.927, 10.315, 10.066], [4.365, 7.905, 10.183], [9.894, 0.864, 7.636], [2.044, 8.81, 9.208], [6.689, 6.872, 5.512], [5.654, 5.181, 1.835], [7.186, 4.804, 7.418], [0.322, 6.457, 3.201], [3.374, 3.168, 3.43], [8.095, 9.966, 8.447], [1.014, 8.69, 0.858], [2.537, 7.14, 4.443], [6.458, 10.27, 3.526], [4.2, 0.857, 2.683], [3.621, 2.43, 0.488]], "Y": [[2.288, 4.992, 3.954], [8.557, 4.717, 5.784], [8.759, 1.599, 3.266], [9.881, 7.795, 4.509], [5.389, 2.49, 4.145], [1.027, 10.473, 7.854], [6.311, 9.201, 9.757], [10.095, 3.327, 10.616], [7.6, 9.377, 1.729], [3.147, 9.742, 10.81], [5.471, 1.076, 0.64], [0.387, 5.565, 7.702]], "Zr": [[5.441, 5.487, 6.544], [8.824, 8.025, 7.691], [6.888, 6.195, 3.364], [2.426, 2.038, 2.065], [4.478, 9.83, 3.019], [6.925, 3.297, 8.741], [1.578, 5.226, 0.543], [0.095, 8.175, 10.024], [0.086, 10.682, 1.25], [7.052, 3.927, 1.047], [6.604, 8.899, 5.039], [8.079, 0.339, 6.574], [0.822, 10.789, 4.522], [10.031, 4.86, 2.605], [2.87, 8.405, 5.964], [9.085, 0.353, 9.709], [4.716, 0.467, 7.507], [3.104, 6.859, 8.888], [1.72, 8.033, 2.761], [10.712, 2.399, 6.037], [8.346, 6.62, 10.655], [3.551, 3.459, 9.705], [2.96, 3.144, 6.684], [4.676, 6.918, 1.078]]}}, "structure_relaxed_by_dft": {"cubic_cell_side_angstrom": 10.97, "positions_angstrom": {"O": [[9.723, 6.576, 6.407], [4.378, 1.808, 5.967], [3.626, 5.425, 10.523], [1.277, 6.41, 9.818], [1.066, 3.92, 2.222], [2.455, 4.571, 8.172], [8.896, 5.816, 3.997], [5.815, 3.068, 10.461], [3.901, 4.638, 5.585], [1.236, 3.919, 5.782], [9.905, 0.653, 5.053], [2.765, 6.147, 1.943], [9.959, 3.759, 7.326], [9.193, 10.781, 2.133], [1.877, 7.045, 7.176], [7.98, 8.086, 3.488], [9.305, 8.329, 0.24], [6.485, 4.499, 4.583], [8.518, 2.261, 9.548], [0.913, 9.307, 5.929], [6.207, 10.26, 6.579], [10.317, 1.33, 0.223], [1.433, 3.571, 10.406], [8.129, 5.669, 1.694], [10.483, 5.414, 0.606], [4.609, 8.949, 4.957], [9.792, 6.621, 9.127], [0.7, 1.089, 2.905], [8.538, 9.21, 5.906], [7.342, 7.385, 8.922], [2.069, 0.271, 0.939], [1.401, 1.228, 6.112], [4.436, 7.082, 7.29], [7.448, 1.634, 5.097], [3.193, 1.896, 8.366], [9.838, 3.36, 4.373], [5.501, 7.617, 2.887], [5.329, 9.916, 1.05], [2.508, 9.777, 3.827], [3.227, 10.139, 7.112], [6.668, 7.591, 0.454], [7.932, 4.596, 10.245], [9.012, 3.274, 1.648], [3.427, 8.528, 1.719], [6.646, 2.252, 2.177], [4.764, 10.861, 9.523], [4.918, 3.959, 8.062], [7.446, 10.835, 10.854], [0.072, 9.269, 3.263], [6.716, 1.523, 7.775], [10.545, 8.808, 8.124], [10.922, 10.296, 10.053], [4.362, 7.893, 10.183], [9.886, 0.858, 7.644], [2.051, 8.796, 9.187], [6.687, 6.871, 5.507], [5.652, 5.179, 1.83], [7.188, 4.803, 7.408], [0.327, 6.441, 3.208], [3.358, 3.159, 3.474], [8.09, 9.944, 8.438], [1.029, 8.679, 0.846], [2.544, 7.146, 4.426], [6.459, 10.278, 3.514], [4.199, 0.863, 2.685], [3.594, 2.438, 0.501]], "Y": [[2.272, 4.996, 3.968], [8.55, 4.705, 5.773], [8.763, 1.597, 3.255], [9.874, 7.795, 4.514], [5.398, 2.471, 4.134], [1.024, 10.46, 7.853], [6.291, 9.181, 9.737], [10.09, 3.328, 10.582], [7.591, 9.37, 1.724], [3.14, 9.729, 10.801], [5.455, 1.075, 0.631], [0.391, 5.547, 7.689]], "Zr": [[5.442, 5.492, 6.534], [8.813, 8.009, 7.686], [6.884, 6.194, 3.361], [2.422, 2.039, 2.089], [4.468, 9.823, 3.014], [6.917, 3.301, 8.731], [1.577, 5.217, 0.538], [0.093, 8.155, 10.013], [0.094, 10.671, 1.238], [7.049, 3.919, 1.043], [6.601, 8.896, 5.016], [8.085, 0.331, 6.56], [0.823, 10.781, 4.522], [10.02, 4.849, 2.603], [2.873, 8.399, 5.962], [9.067, 0.347, 9.703], [4.718, 0.472, 7.495], [3.099, 6.848, 8.874], [1.71, 8.024, 2.75], [10.699, 2.396, 6.039], [8.337, 6.612, 10.653], [3.554, 3.461, 9.697], [2.967, 3.157, 6.68], [4.662, 6.903, 1.079]]}}, "run_times": ["melt and quench on the learned potential PET-MAD-S 1.6 (with VASP's single points, to correct its pressure), 6 runs (102 atoms): 3,459 to 13,391 s each on 4 vCPUs (AMD EPYC, Intel Xeon).", "r²SCAN+rVV10 relaxation in VASP, 6 runs (102 atoms): 459 to 860 s each on 16 vCPUs (AMD EPYC).", "r²SCAN response to a field in VASP, 4 runs (102 atoms): 1,248 to 3,194 s each on 16 vCPUs (AMD EPYC, Intel Xeon).", "r²SCAN+rVV10 force constants in VASP, 4 runs (102 atoms): 544 to 1,211 s each on 16 vCPUs (AMD EPYC, Intel Xeon).", "r²SCAN+rVV10 elastic constants in VASP, 6 runs (102 atoms): 848 to 1,456 s each on 16 vCPUs (AMD EPYC, Intel Xeon).", "HSE06 levels in VASP, 4 runs (102 atoms): 233 to 412 s each on 16 vCPUs (Intel Xeon).", "r²SCAN optical spectrum in VASP, 4 runs (102 atoms): 606 to 1,803 s each on 16 vCPUs (AMD EPYC, Intel Xeon)."]}